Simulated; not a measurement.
{"formula": "Pt5InP", "space_group": "P4/mmm", "property": "vacancy", "of": {"defect": "P vacancy", "charge": 0}, "method": {"name": "r²SCAN supercell, relaxed in a fixed cell", "program": "dft", "known_error": "In 25 pure metals the vacancy's energy was 0.3 eV from the measured one on average and up to 1.1 eV off; no alloy or metallic compound was checked, and of magnetic compounds only two oxides, whose O vacancies were 0.3 and 0.9 eV too high."}, "notes": ["It is in a supercell of 56 atoms that repeats every 10.6 Å.", "In the compound the chemical potential of P is at most its element's, and wherever it is lower, the vacancy costs less by as much.", "The values leave out spin–orbit coupling."], "caution": "Some of these results are doubtful; see the notes after them.", "structure": {"cell": {"a": 3.963, "c": 7.025}, "sites": [["Pt", "1a", 0, 0, 0], ["Pt", "4i", 0, 0.5, 0.2977], ["In", "1c", 0.5, 0.5, 0], ["P", "1b", 0, 0, 0.5]], "relaxed_in": "r²SCAN", "starting_structure": "a calculated one from the Materials Project"}, "values": {"formation_energy_with_its_atom_put_in_its_element_eV": 3.08, "the_same_with_no_atom_moved_eV": 3.3, "element_as": "black P (space group Cmce; measured enthalpies usually start from red P or else from white P, which lies higher)", "change_of_net_moment_muB": 0.0}, "ground_state": {"method": "r²SCAN", "program": "dft", "energy_above_hull_meV_per_atom": 0, "magnetic_order": "none"}, "notes_on_the_results": {"notes": ["The energy with no atom moved is rough, since it adds the gain by relaxing as found on the relaxation's coarser k-points.", "Relaxing moves the nearest atoms: 8 Pt by 0.04 Å inwards.", "The defect shifts the Fermi level of so small a cell, so the energy can lie 0.5 eV above a lone defect's.", "The final run's finer k-points lowered the vacancy's energy by 0.41 eV, which is included. A learned potential (PET-OMat) gave DFT its first guess, and found no other low minimum by pushing the atoms around this vacancy."]}, "run_times": {"this_property": ["The learned potential PET-OMat, relaxations of a supercell with a vacancy (55 atoms, 1 defect position): 27 s on 16 vCPUs (Intel Xeon).", "r²SCAN relaxation in a fixed cell, 2 runs (16 k-points): 17 s (55 atoms, 4 steps) and 17 s (56 atoms, 5 steps) on 16 vCPUs (AMD EPYC).", "r²SCAN single point, 3 runs (55 atoms): from 23 s (16 k-points, spin-polarised) to 54 s (192 k-points) on 16 vCPUs (AMD EPYC), summing to 1.8 min.", "r²SCAN single point, 3 runs: from 7 s (7 atoms, 128 k-points) to 60 s (55 atoms, 16 k-points) on 4 vCPUs (AMD EPYC), summing to 92 s.", "Together these used 51 vCPU-minutes.", "Its runs, timed or not, include those on the perfect crystal, but not any shared ones behind its element's energy."]}}